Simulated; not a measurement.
{"formula": "GaAs", "space_group": "P4_2/mnm", "property": "phonon spectrum", "method": {"name": "harmonic phonons by finite displacements in r²SCAN+rVV10", "program": "The DFT code for the forces and phonopy 4.13 for the interpolation, with our own scripts for the force constants and sums", "known_error": "In our tests of r²SCAN on insulators without moments, the highest optical frequency at Γ, without any longitudinal shift, was typically 1.3% from the measured one (91 crystals) and the entropy at 298 K 1.2% (62), with nine in ten within about 6 and 4%, but one soft polar mode was 30% too low."}, "notes": ["The force constants are from frozen waves at 6 distinct wavevectors, on a superlattice that is at least 7 Å across.", "The LO–TO splitting is from Born charges and ε∞ found by perturbation theory with r²SCAN.", "The optical frequencies at Γ are without the shift of the longitudinal modes.", "The sums over the modes are given whether or not the crystal survives to each temperature, and leave out anharmonicity and thermal expansion.", "An instability between the calculated wavevectors could be missed, as could a weak one to a uniform strain.", "The Debye temperature is that of a Debye spectrum with the same mean frequency, and can lie far from the usual one, which rests on the sound waves.", "The dispersion's lines are in the reciprocal axes of the conventional cell, and run from Γ up to the wave that doubles the primitive cell. A point with * is interpolated, which is least sure for the lowest branches, and can make a real mode imaginary. At ζ = 0 the longitudinal modes have their shift for that direction. On a superlattice under 10 Å across, a low mode with * can be off by half or more, as one was in our test of HfVGe."], "caution": "Some of these results are doubtful; see the notes after them.", "values": {"has_imaginary_modes": null, "highest_frequency_cm-1": 302, "optical_frequencies_at_gamma_cm-1": [11, 55, 55, 82, 94, 114, 166, 166, 211, 224, 227, 227, 233, 237, 260, 263, 263, 266, 266, 284, 287], "highest_longitudinal_frequency_at_gamma_cm-1": 302, "frequencies_at_zone_boundary_cm-1": {"X": [48, 48, 52, 52, 77, 77, 90, 90, 109, 109, 184, 184, 219, 219, 233, 233, 261, 261, 269, 269, 273, 273, 280, 280], "A": [53, 53, 62, 62, 77, 77, 90, 90, 202, 202, 215, 215, 217, 217, 226, 226, 245, 245, 253, 253, 255, 255, 277, 277], "R": [59, 59, 76, 76, 91, 91, 107, 107, 182, 182, 189, 189, 213, 213, 218, 218, 251, 251, 255, 255, 264, 264, 278, 278], "M": [69, 69, 70, 70, 72, 72, 82, 82, 127, 127, 163, 163, 213, 213, 239, 239, 263, 263, 267, 267, 267, 267, 290, 290], "Z": [79, 79, 90, 90, 100, 100, 113, 113, 165, 165, 182, 182, 192, 192, 213, 213, 255, 255, 255, 255, 266, 266, 283, 283]}, "dispersion_cm-1": {"(ζ, 0, 0)": {"ζ = 0": [0, 0, 0, 11, 55, 55, 82, 94, 114, 166, 167, 211, 224, 227, 228, 233, 237, 260, 263, 266, 266, 284, 285, 287], "ζ = 1/8*": [14, 14, 22, 30, 55, 58, 82, 94, 112, 161, 168, 211, 218, 225, 228, 235, 243, 260, 264, 266, 267, 283, 283, 287], "ζ = 1/4*": [28, 29, 39, 55, 58, 64, 82, 93, 104, 148, 171, 206, 213, 224, 229, 236, 253, 260, 264, 268, 269, 280, 281, 286], "ζ = 3/8*": [39, 43, 50, 53, 71, 80, 83, 91, 97, 130, 176, 194, 216, 222, 231, 235, 260, 261, 263, 270, 275, 275, 277, 284], "ζ = 1/2": [48, 48, 52, 52, 77, 77, 90, 90, 109, 109, 184, 184, 219, 219, 233, 233, 261, 261, 269, 269, 273, 273, 280, 280]}, "(ζ, ζ, 0)": {"ζ = 0": [0, 0, 0, 11, 55, 55, 82, 94, 114, 166, 167, 211, 224, 227, 228, 233, 237, 260, 263, 266, 266, 284, 285, 287], "ζ = 1/8*": [20, 23, 31, 38, 57, 58, 82, 93, 109, 161, 165, 212, 214, 221, 231, 237, 247, 260, 262, 266, 266, 282, 284, 287], "ζ = 1/4*": [40, 45, 54, 63, 65, 75, 82, 91, 93, 149, 162, 196, 213, 217, 236, 241, 258, 260, 263, 264, 267, 277, 285, 288], "ζ = 3/8*": [58, 62, 68, 70, 73, 76, 79, 85, 109, 135, 162, 176, 213, 214, 239, 240, 261, 263, 265, 265, 267, 271, 288, 289], "ζ = 1/2": [69, 69, 70, 70, 72, 72, 82, 82, 127, 127, 163, 163, 213, 213, 239, 239, 263, 263, 267, 267, 267, 267, 290, 290]}, "(0, 0, ζ)": {"ζ = 0": [0, 0, 0, 11, 55, 55, 82, 94, 114, 166, 166, 211, 224, 227, 227, 233, 237, 260, 263, 263, 266, 266, 287, 302], "ζ = 1/8*": [22, 22, 32, 49, 71, 71, 93, 94, 113, 164, 164, 211, 223, 224, 224, 226, 233, 261, 261, 266, 267, 267, 285, 300], "ζ = 1/4*": [45, 45, 58, 92, 95, 98, 98, 111, 112, 161, 161, 210, 210, 215, 215, 220, 230, 258, 258, 268, 268, 274, 280, 294], "ζ = 3/8*": [66, 66, 78, 95, 106, 106, 107, 118, 135, 169, 169, 189, 203, 203, 211, 217, 238, 256, 256, 267, 267, 271, 280, 287], "ζ = 1/2": [79, 79, 90, 90, 100, 100, 113, 113, 165, 165, 182, 182, 192, 192, 213, 213, 255, 255, 255, 255, 266, 266, 283, 283]}}, "density_of_states": {"bin_width_cm-1": 20, "percent_of_modes": [0, 1, 6, 10, 12, 6, 2, 2, 5, 5, 12, 7, 10, 18, 5]}, "mean_frequency_cm-1": 179, "mean_frequency_by_element_cm-1": {"Ga": 174, "As": 183}, "debye_temperature_of_the_mean_frequency_K": 343, "widest_gap_cm-1": 0, "zero_point_energy_meV_per_atom": 33.2, "vibrational_free_energy_meV_per_atom": {"50 K": 33, "100 K": 29, "200 K": 10, "298 K": -20, "600 K": -153, "1000 K": -388}, "vibrational_entropy_J_per_K_mol_atoms": {"50 K": 4.0, "100 K": 11.5, "200 K": 24.2, "298 K": 33.2, "600 K": 49.9, "1000 K": 62.5}, "isochoric_heat_capacity_J_per_K_mol_atoms": {"50 K": 7.1, "100 K": 14.8, "200 K": 21.3, "298 K": 23.2, "600 K": 24.5, "1000 K": 24.8}, "isochoric_specific_heat_at_298_K_J_per_g_K": 0.321, "mean_on_site_force_constant_N_per_m": {"Ga": 153, "As": 177}, "rms_displacement_along_one_axis_at_298_K_Å": null, "rms_displacement_along_one_axis_at_0_K_Å": null, "rms_displacement_by_axis_at_298_K_Å": null}, "measured": ["Measured on GaAs (zincblende, F-43m): Debye temperature 355 K.", "Measured on GaAs (F-43m): Debye temperature 347 K (calorimetric, heat capacity from 1 to 30 K).", "Measured on GaAs (phase not stated): Debye temperature 345 K (listed as high-temperature value).", "Measured on GaAs (F-43m): heat capacity 48.4 J/(mol K) (298 K).", "Measured on GaAs (zincblende, F-43m): heat capacity 50.6 J/(mol K) (300 K).", "Measured on GaAs (F-43m): highest zone-centre phonon 268.2 cm⁻¹ (far-infrared ellipsometry).", "Measured on GaAs (F-43m): highest zone-centre phonon 269.1 cm⁻¹ (polycrystal, 295 K, micro-Raman).", "Measured on GaAs (F-43m): highest zone-centre phonon 267.5 cm⁻¹ (zone-centre TO phonon).", "Measured on GaAs (F-43m): standard entropy 15.34 cal/(mol K) (single crystal, 298 K).", "Measured on GaAs (zincblende, F-43m): standard entropy 64.2 J/(mol K) (298.15 K).", "Measured on GaAs (F-43m): standard entropy 15.35 cal/(mol K) (298 K).", "Measured on GaAs (F-43m): zone-centre LO phonon 293 cm⁻¹.", "Measured on GaAs (F-43m): zone-centre LO phonon 292 cm⁻¹ (300 K, Raman)."], "structure": {"cell": {"a": 6.891, "c": 3.998}, "sites": [["Ga", "4f", 0.1755, 0.1755, 0], ["As", "4g", 0.1832, 0.8168, 0]], "relaxed_in": "r²SCAN+rVV10", "starting_structure": "a calculated one from the Alexandria database"}, "ground_state": {"method": "r²SCAN+rVV10", "program": "dft", "energy_above_hull_meV_per_atom": 94, "magnetic_order": "none"}, "notes_on_the_results": {"notes": ["The zone's boundary is listed only where a wave doubles the cell. The softest mode there has 51% of its kinetic energy on As and 49% on Ga, and moves the atoms mostly along c.", "The spectrum has no gap wider than 6 cm⁻¹.", "A mode at Γ or on the zone's boundary is too soft, beside the calculation's noise, to be sure of its frequency or that it's real, so the displacements are unsettled and may be far off, and the sums at 50 to 200 K are less sure than the rest.", "The remaining notes are on the crystal's structure and ground state.", "The crystal lies 94 meV per atom above another structure of this formula, a measured one (COD 9008845) in space group F-43m.", "At its size, the gap in r²SCAN+rVV10 is typically 20 to 40% too narrow, by our tests, and can be under half the real one."]}, "run_times": {"this_property": ["r²SCAN+rVV10 single point (8 atoms, 384 k-points): 20 s on 4 vCPUs (AMD EPYC).", "r²SCAN+rVV10 single point, 17 runs: from 18 s (8 atoms, 384 k-points) to 43 s (16 atoms, 192 k-points) on 16 vCPUs (AMD EPYC), summing to 8.7 min.", "r²SCAN DFPT permittivity and Born charges with their ground state (8 atoms, 128 k-points, 686-point k-mesh for the density and further k-points of its own for the field's response): 44 s on 16 vCPUs (AMD EPYC).", "phonopy, phonon spectrum and thermal properties from given force constants (8 atoms): 2 s on 4 vCPUs (Intel Xeon).", "phonopy, phonon density of states from given force constants (8 atoms): 1 s on 4 vCPUs (Intel Xeon).", "phonopy, phonon dispersion from given force constants (8 atoms): 1 s on 4 vCPUs (Intel Xeon).", "Together these used 2.5 vCPU-hours."]}}